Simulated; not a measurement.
{"title": "AsH₃(g) → AsH₂* + H*, at two bonded surface atoms (bare Ga and bare As) on GaAs(110)", "sort": "dissociative adsorption", "process": "epitaxy on GaAs from the vapour, or its doping, pretreatment or contamination", "equation": "AsH₃(g) → AsH₂* + H*", "surface": "GaAs(110): unreconstructed, and the face of cleavage rather than the usual one of growth. It is clean. The site is two bonded surface atoms (Ga and As), which are bare. In the equation, * marks a group on the surface.", "molecules": ["arsine"], "series": [{"series": "dissociative adsorption, as the face changes (reaction: AsH₃(g) → AsH₂* + H*; crystal: GaAs; cover of the other sites: none)", "what_changes": "the face", "here": "(110), at two bonded surface atoms (bare Ga and bare As)"}, {"series": "dissociative adsorption, as the reaction changes (crystal: GaAs; face: (110); cover of the other sites: none; at two bonded surface atoms (bare Ga and bare As))", "what_changes": "the reaction", "here": "AsH₃(g) → AsH₂* + H*"}, {"series": "dissociative adsorption, as the crystal changes (reaction: AsH₃(g) → AsH₂* + H*; face: (110); cover of the other sites: none; site: two bonded surface atoms)", "what_changes": "the crystal", "here": "GaAs, at two bonded surface atoms (bare Ga and bare As)"}, {"series": "dissociative adsorption, as the site changes (reaction: AsH₃(g) → AsH₂* + H*; crystal: GaAs; face: (110); cover of the other sites: none)", "what_changes": "the site", "here": "at two bonded surface atoms (bare Ga and bare As)"}, {"series": "dissociative adsorption, as the site's atoms change (reaction: AsH₃(g) → AsH₂* + H*; crystal: GaAs; face: (110); cover of the other sites: none; site: two bonded surface atoms)", "what_changes": "the site's atoms", "here": "at two bonded surface atoms (bare Ga and bare As)"}, {"series": "dissociative adsorption, as the strain changes (reaction: AsH₃(g) → AsH₂* + H*; crystal: GaAs; face: (110); cover of the other sites: none; at two bonded surface atoms (bare Ga and bare As))", "what_changes": "the strain", "here": "none"}], "method": {"slab": "The slab has 5 atomic layers, and was built at the bulk's r²SCAN+rVV10 lattice constants. Its lowest layer is held, as is the underside's ending of H. The top's reconstruction and cover were chosen, and weren't tested against others. For this record DFT relaxed all but the 24 held atoms of the slab's 72 (Ga₃₀As₃₀H₁₂), in a periodic cell of 11.98 by 11.30 Å at 90° (1.35 nm²) that is 25 Å high.", "dft": "Plane-wave PAW DFT in our DFT code, with a cutoff of 510 eV (around which the plane waves fade out), a 2×2 mesh of k-points shifted from Γ by 0.5 and 0.5 of a step, Gaussian smearing of 0.02 eV and a dipole correction. Each gas is one molecule in a box, at the same cutoff. Structures were converged on r²SCAN+rVV10's own forces, to 0.03 eV/Å unless a doubt says otherwise, by our optimiser, in which a learned potential only chooses the next point. Each energy is then a single point with a search for lower electronic states, magnetic ones included. The values in HSE06-D3(BJ), rev-vdW-DF2, RPBE and ωB97M-V are such single points on r²SCAN+rVV10's structures, and not those methods' own minima or saddles. RPBE has no dispersion term, so can put a state that dispersion binds, as it does a large adsorbed molecule, far too high.", "search": "Paths were searched with the potential PET-MAD (PET-MAD-S 1.6, learned from r²SCAN without spin), with D3(BJ) added. From 2 choices of reacting atoms it relaxed 101 poses with the bonds half made, tried to climb from 16 of them to saddles, and drove the bonds from 10 other starts, and found 15 paths, repeats included. The choices were of these sorts: AsH₂ goes to the Ga atom and H to the As atom; AsH₂ goes to the As atom and H to the Ga atom. 3 of the lowest paths were then tried in DFT. The record gives one that runs downhill from the gas if there is one, and otherwise the lowest, preferring those without side reactions. Each saddle has a negative curvature in DFT, and was followed down on both sides. A lower path, or another reaction altogether, may exist. Any barrier between the gas and the path's start wasn't searched for in DFT.", "zero_point_terms": "They are harmonic, from the vibrations of 10 atoms at and around the reacting bonds, with all the others held. Each is for r²SCAN+rVV10's own states, and needn't suit a method whose value is between others.", "warnings": "The optimiser's points go through the program's interface for dynamics, which can warn of a trajectory's energy whenever the search jumps to an unrelated structure. A real change of electronic state at a given structure shows against its single point, and is then listed as a doubt."}, "known_errors": ["This sort of step missed our check against measurements. Against 3 measured activation energies of hydrides' and HCl's sticking on Si(001) and Ge(001), with zero-point terms added and the lowest of our mechanisms for each, r²SCAN+rVV10 was off by 0.33 eV on average (98% of their mean size), and too low in each. On the same structures the error was 0.26 eV (77%) in HSE06-D3(BJ), 0.21 eV (62%) in rev-vdW-DF2, 0.19 eV (57%) in RPBE. An apparent activation energy of sticking is only a rough measure of the saddle's energy from the gas.", "In 94 random steps of this kind, a second search with two to four times the tries found a path more than 0.1 eV lower, or one with no barrier, in 6, where barriers averaged 1.0 eV. Six slower ones hadn't ended, and neither search can find a mechanism that wasn't among its routes.", "On our structures, mostly of non-metals, VASP's single points repeated 133 of r²SCAN+rVV10's barriers to 0.008 eV on average (1% of their mean size), and 159 reaction energies to 0.012 eV (1%). A finer k-mesh moved such values by under 0.01 eV on average (under 1%), and by 0.17 eV at most.", "Energies are electronic ones, extrapolated to no smearing, with no zero-point, thermal or entropy terms and no spin–orbit coupling. They hold for this slab and coverage, and the slab's size wasn't varied for this case."], "reacting_bonds": {"site_and_mechanism": "AsH₂ goes to the Ga atom and H to the As atom", "bonds_to_form": ["As73–Ga5", "H74–As2"], "bonds_to_break": ["As73–H74"]}, "outcome": "One saddle was found on the path.", "values": [{"quantity": "barrier", "definition": "The energy of the saddle less that of the path's start.", "eV": {"r²SCAN+rVV10": 1.19, "HSE06-D3(BJ)": 1.25, "rev-vdW-DF2": 1.16, "RPBE": 1.17, "ωB97M-V": 1.52}, "agreement": "The slab's 4 methods with dispersion span 0.36 eV, or 30% of r²SCAN+rVV10's value.", "zero_point_term_to_add_eV": {"r²SCAN+rVV10": -0.1}}, {"quantity": "saddle's energy from the gas", "definition": "The energy of the saddle less that of the reactants apart. It's negative where the saddle lies below the gas's level.", "eV": {"r²SCAN+rVV10": 0.53, "HSE06-D3(BJ)": 0.41, "rev-vdW-DF2": 0.66, "RPBE": 1.14, "ωB97M-V": 0.86}, "agreement": "The slab's 4 methods with dispersion agree on the sign, and span 0.45 eV, or 85% of r²SCAN+rVV10's value. RPBE, without dispersion, has the same sign as r²SCAN+rVV10.", "zero_point_term_to_add_eV": {"r²SCAN+rVV10": -0.04}}, {"quantity": "reverse barrier", "definition": "The energy of the saddle less that of the path's end.", "eV": {"r²SCAN+rVV10": 1.26, "HSE06-D3(BJ)": 1.32, "rev-vdW-DF2": 1.22, "RPBE": 1.23, "ωB97M-V": 1.59}, "agreement": "The slab's 4 methods with dispersion span 0.37 eV, or 29% of r²SCAN+rVV10's value.", "zero_point_term_to_add_eV": {"r²SCAN+rVV10": -0.08}}, {"quantity": "adsorption energy", "definition": "The energy of the path's start less that of the reactants apart. It's negative where the gas binds, before it reacts. Only places near the reacting sites were searched.", "eV": {"r²SCAN+rVV10": -0.66, "HSE06-D3(BJ)": -0.84, "rev-vdW-DF2": -0.5, "RPBE": -0.04, "ωB97M-V": -0.67}, "agreement": "The slab's 4 methods with dispersion agree on the sign, and span 0.34 eV, or 52% of r²SCAN+rVV10's value. RPBE, without dispersion, has the same sign as r²SCAN+rVV10.", "zero_point_term_to_add_eV": {"r²SCAN+rVV10": 0.06}}, {"quantity": "reaction energy", "definition": "The energy of the path's end less that of the reactants apart. It's negative where the step releases energy. The product is the minimum in which this path ends, and may not be the lowest.", "eV": {"r²SCAN+rVV10": -0.73, "HSE06-D3(BJ)": -0.91, "rev-vdW-DF2": -0.57, "RPBE": -0.1, "ωB97M-V": -0.73}, "agreement": "The slab's 4 methods with dispersion agree on the sign, and span 0.34 eV, or 47% of r²SCAN+rVV10's value. RPBE, without dispersion, has the same sign as r²SCAN+rVV10.", "zero_point_term_to_add_eV": {"r²SCAN+rVV10": 0.04}}], "rate_constants": {"about": "log₁₀ of rates in s⁻¹ over one saddle at one site, by harmonic transition-state theory. Each takes its method's energies, and r²SCAN+rVV10's quantum vibrations of the atoms that the zero-point terms cover, with those under 50 cm⁻¹ raised to that. The spread is that of the methods with dispersion. It isn't the whole error, since tunnelling, other paths, anharmonic motion and the other atoms' entropy are left out. None is given where a barrier is too low for the theory, or from a molecule that the method binds by under 3kT. They haven't been checked against measurements, and aren't rates of growth or etching.", "tables": [{"of": "From the gas over the saddle. It's for a free site and an ideal gas at 1 Torr, and holds while adsorbed molecules mostly desorb again. None is given where they would mostly fill the site.", "rates": [{"celsius": 400, "log10_per_second": {"r²SCAN+rVV10": -1.6, "HSE06-D3(BJ)": -0.6, "rev-vdW-DF2": -2.5, "RPBE": -6.1, "ωB97M-V": -4.0}, "spread_in_decades": 3.4}, {"celsius": 550, "log10_per_second": {"r²SCAN+rVV10": -0.7, "HSE06-D3(BJ)": 0.0, "rev-vdW-DF2": -1.5, "RPBE": -4.5, "ωB97M-V": -2.7}, "spread_in_decades": 2.7}, {"celsius": 700, "log10_per_second": {"r²SCAN+rVV10": -0.2, "HSE06-D3(BJ)": 0.5, "rev-vdW-DF2": -0.8, "RPBE": -3.3, "ωB97M-V": -1.8}, "spread_in_decades": 2.3}]}, {"of": "From the path's start over the saddle. The molecule can desorb instead, so this doesn't rank gases by how readily they react.", "rates": [{"celsius": 400, "log10_per_second": {"r²SCAN+rVV10": 4.2, "HSE06-D3(BJ)": 3.7, "rev-vdW-DF2": 4.4, "RPBE": null, "ωB97M-V": 1.7}, "spread_in_decades": 2.7}, {"celsius": 550, "log10_per_second": {"r²SCAN+rVV10": 5.7, "HSE06-D3(BJ)": 5.3, "rev-vdW-DF2": 5.9, "RPBE": null, "ωB97M-V": 3.6}, "spread_in_decades": 2.3}, {"celsius": 700, "log10_per_second": {"r²SCAN+rVV10": 6.7, "HSE06-D3(BJ)": 6.4, "rev-vdW-DF2": 6.9, "RPBE": null, "ωB97M-V": 5.0}, "spread_in_decades": 1.9}]}, {"of": "Backwards from the path's end over the saddle.", "rates": [{"celsius": 400, "log10_per_second": {"r²SCAN+rVV10": 3.7, "HSE06-D3(BJ)": 3.3, "rev-vdW-DF2": 4.0, "RPBE": 3.9, "ωB97M-V": 1.2}, "spread_in_decades": 2.8}, {"celsius": 550, "log10_per_second": {"r²SCAN+rVV10": 5.4, "HSE06-D3(BJ)": 5.0, "rev-vdW-DF2": 5.6, "RPBE": 5.5, "ωB97M-V": 3.3}, "spread_in_decades": 2.3}, {"celsius": 700, "log10_per_second": {"r²SCAN+rVV10": 6.5, "HSE06-D3(BJ)": 6.2, "rev-vdW-DF2": 6.7, "RPBE": 6.6, "ωB97M-V": 4.8}, "spread_in_decades": 1.9}]}]}, "states": {"about": "All of these are r²SCAN+rVV10's, unless a key names another method. An atom's number is its place in the cell, and a bonded neighbour is any atom within about 1.3 times the sum of the covalent radii, which at a saddle can be a mere contact. Energies count from the surface before the step, with any arriving gas far away. An imaginary wavenumber is from DFT's curvature along a direction that the optimiser's model gave, so its size is a lower limit. Stiff vibrations are the harmonic ones above 1300 cm⁻¹, of the atoms around the reacting bonds alone. A slab's gap and edges are those of the whole thin slab at its k-points, surface states and underside included, so they aren't the material's own. Those points omit Γ, so they can overstate even the slab's gap, and serve only to compare states. Where a molecule has no bound empty level, its LUMO is a state of its box. The dipole is the whole cell's, and is positive where its positive end is on top.", "in_order": [{"state": "the surface before the step", "is": "a minimum", "bonded_neighbours_Å": {"As2": "Ga5 2.42, Ga4 2.42, Ga14 2.47", "Ga5": "As17 2.41, As2 2.42, As3 2.42"}, "bader_charges_e": {"As2": -0.63, "Ga5": 0.68}, "gap_eV": {"r²SCAN+rVV10": 1.73, "HSE06-D3(BJ)": 2.11}, "band_edges_from_the_vacuum_eV": {"r²SCAN+rVV10": {"highest_filled": -5.48, "lowest_empty": -3.75}, "HSE06-D3(BJ)": {"highest_filled": -5.66, "lowest_empty": -3.54}}, "dipole_e_Å": -0.12}, {"state": "the arriving gas", "is": "a molecule of AsH₃", "lengths_Å": {"As73–H74": 1.52}, "stiff_vibrations_per_cm": [2189, 2204, 2204], "bonded_neighbours_Å": {"As73": "H76 1.52, H75 1.52, H74 1.52", "H74": "As73 1.52"}, "bader_charges_e": {"As73": 0.75, "H74": -0.25}, "homo_lumo_gap_eV": {"r²SCAN+rVV10": 6.79, "HSE06-D3(BJ)": 6.85}}, {"state": "the path's start", "is": "a minimum", "energy_eV": -0.66, "lengths_Å": {"As73–Ga5": 2.63, "H74–As2": 3.86, "As73–H74": 1.51}, "stiff_vibrations_per_cm": [2220, 2246, 2265], "bonded_neighbours_Å": {"As2": "Ga4 2.41, Ga5 2.45, Ga14 2.46", "Ga5": "As17 2.43, As3 2.45, As2 2.45, As73 2.63", "As73": "H76 1.50, H75 1.50, H74 1.51, Ga5 2.63", "H74": "As73 1.51"}, "bader_charges_e": {"As2": -0.66, "Ga5": 0.71, "As73": 0.73, "H74": -0.21, "sum over the atoms from the gas": 0.13}, "gap_eV": {"r²SCAN+rVV10": 1.77, "HSE06-D3(BJ)": 2.16}, "dipole_e_Å": 0.25}, {"state": "the saddle", "is": "a saddle", "energy_eV": 0.53, "lengths_Å": {"As73–Ga5": 2.47, "H74–As2": 1.78, "As73–H74": 1.87}, "angles_deg": {"H74–As73–Ga5": 77, "As73–H74–As2": 119}, "imaginary_wavenumber_per_cm": 828, "stiff_vibrations_per_cm": [2142, 2222], "bonded_neighbours_Å": {"As2": "H74 1.78, Ga4 2.41, Ga14 2.46, Ga5 2.50", "Ga5": "As17 2.41, As3 2.44, As73 2.47, As2 2.50", "As73": "H75 1.51, H76 1.52, H74 1.87, Ga5 2.47", "H74": "As2 1.78, As73 1.87"}, "bader_charges_e": {"As2": -0.62, "Ga5": 0.72, "As73": 0.3, "H74": 0.01, "sum over the atoms from the gas": -0.1}, "gap_eV": {"r²SCAN+rVV10": 1.79, "HSE06-D3(BJ)": 2.18}, "dipole_e_Å": 0.02}, {"state": "the path's end", "is": "a minimum", "energy_eV": -0.73, "lengths_Å": {"As73–Ga5": 2.43, "H74–As2": 1.51, "As73–H74": 4.12}, "stiff_vibrations_per_cm": [2153, 2175, 2185], "bonded_neighbours_Å": {"As2": "H74 1.51, Ga4 2.43, Ga14 2.46, Ga5 2.55", "Ga5": "As73 2.43, As3 2.45, As17 2.48, As2 2.55", "As73": "H76 1.52, H75 1.52, Ga5 2.43", "H74": "As2 1.51"}, "bader_charges_e": {"As2": -0.3, "Ga5": 0.71, "As73": 0.26, "H74": -0.21, "sum over the atoms from the gas": -0.43}, "gap_eV": {"r²SCAN+rVV10": 1.78, "HSE06-D3(BJ)": 2.17}, "dipole_e_Å": -0.19}]}, "structures": {"about": "Positions in Å of the reacting groups and the atoms that hold them, with the vacuum along +z. The slab is periodic in its plane, so two bonded atoms may be printed a cell apart. The minima and saddles are r²SCAN+rVV10's.", "the path's start": "As2 4.00 1.16 15.49; As3 8.00 1.13 15.48; Ga4 2.01 2.33 14.83; Ga5 6.01 2.47 15.01; Ga14 3.99 -0.03 13.35; As17 5.99 4.15 13.26; As73 6.16 3.84 17.24; H74 5.72 3.01 18.42; H75 5.40 5.10 17.57; H76 7.51 4.25 17.77", "the saddle": "As2 4.01 1.27 15.26; As3 7.98 1.15 15.48; Ga4 1.92 2.39 14.80; Ga5 6.09 2.64 15.10; Ga14 4.00 -0.17 13.27; As17 6.01 4.19 13.26; As73 5.34 3.15 17.41; H74 4.36 1.63 16.97; H75 4.34 4.28 17.34; H76 6.24 3.70 18.50", "the path's end": "As2 4.03 1.43 15.12; As3 8.01 1.09 15.50; Ga4 1.83 2.41 14.80; Ga5 6.20 2.74 15.39; Ga14 4.00 -0.11 13.20; As17 6.00 4.11 13.34; As73 6.00 3.70 17.62; H74 3.83 0.47 16.27; H75 5.28 4.95 17.14; H76 7.36 4.37 17.49"}, "run_times": ["relaxations with the learned potential PET-MAD and D3(BJ) (72 atoms): 32 s on 8 vCPUs (AMD EPYC).", "search for the step's paths with the learned potential PET-MAD and D3(BJ) (76 atoms): 1,440 s on 16 vCPUs (AMD EPYC).", "r²SCAN+rVV10 relaxation in our DFT code, with the learned potential PET-MAD choosing the steps, 4 runs (72 to 76 atoms): 54 to 106 s each on 16 vCPUs (AMD EPYC, Intel Xeon).", "r²SCAN+rVV10 single point in our DFT code, with a search for lower electronic states, 7 runs (72 to 76 atoms): 107 to 491 s each on 16 vCPUs (AMD EPYC, Intel Xeon).", "r²SCAN+rVV10 relaxation of a molecule in our DFT code, with the learned potential PET-MAD choosing the steps (4 atoms): 14 s on 8 vCPUs (AMD EPYC).", "r²SCAN+rVV10 single point of a molecule in our DFT code, with a search for lower electronic states (4 atoms): 15 s on 8 vCPUs (AMD EPYC).", "r²SCAN+rVV10 search for saddles and their ends in our DFT code, with the learned potential PET-MAD choosing the steps (76 atoms): 1,424 s on 16 vCPUs (AMD EPYC).", "rev-vdW-DF2 single point of a molecule in our DFT code, with a search for lower electronic states (4 atoms): 11 s on 8 vCPUs (AMD EPYC).", "RPBE single point of a molecule in our DFT code, with a search for lower electronic states (4 atoms): 7 s on 8 vCPUs (AMD EPYC).", "HSE06-D3(BJ) single point of a molecule in our DFT code, with a search for lower electronic states (4 atoms): 12 s on 8 vCPUs (AMD EPYC).", "ωB97M-V single point of a molecule in our DFT code, with a search for lower electronic states (4 atoms): 36 s on 8 vCPUs (AMD EPYC).", "rev-vdW-DF2 single point in our DFT code, with a search for lower electronic states (72 atoms): 115 s on 16 vCPUs (Intel Xeon).", "RPBE single point in our DFT code, with a search for lower electronic states (72 atoms): 56 s on 16 vCPUs (AMD EPYC).", "HSE06-D3(BJ) single point in our DFT code, with a search for lower electronic states (72 atoms): 862 s on 16 vCPUs (Intel Xeon).", "ωB97M-V single point in our DFT code, with a search for lower electronic states (72 atoms): 2,926 s on 16 vCPUs (AMD EPYC).", "rev-vdW-DF2 single points on 3 structures in our DFT code, with a search for lower electronic states (76 atoms): 542 s on 16 vCPUs (Intel Xeon).", "RPBE single points on 3 structures in our DFT code, with a search for lower electronic states (76 atoms): 391 s on 16 vCPUs (Intel Xeon).", "HSE06-D3(BJ) single points on 3 structures in our DFT code, with a search for lower electronic states (76 atoms): 93 s on one H100.", "ωB97M-V single points on 3 structures in our DFT code, with a search for lower electronic states (76 atoms): 171 s on one H100.", "r²SCAN+rVV10 force constants by finite differences in our DFT code, 4 runs (72 to 76 atoms): 800 to 2,727 s each on 16 vCPUs (AMD EPYC, Intel Xeon).", "r²SCAN+rVV10 force constants by finite differences in our DFT code (4 atoms): 38 s on 8 vCPUs (AMD EPYC)."]}